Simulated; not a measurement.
{"formula": "Ba6Bi2Al12O27", "space_group": "R3", "property": "refractive index and optical absorption", "method": {"name": "r²SCAN with spin–orbit coupling, by independent particles, with the shift that would give HSE06's gap without the coupling, and without excitons, local fields or phonons", "program": "dft", "known_error": "In our tests it missed 15 measured gaps of compounds of Tl, Pb or Bi by 0.4 eV on average, mostly too low, and eight refractive indices were 4% too high."}, "notes": ["Each transition is smeared by 0.1 eV, which limits how well an onset is placed.", "The remaining notes are on the crystal's structure and ground state.", "With spin–orbit coupling a gap in r²SCAN is usually too narrow, so it needn't be nearer the real one than the gap without."], "caution": "The crystal's structure or ground state is in some doubt; see the notes after the results.", "values": {"refractive_index_at_long_wavelengths": 1.77, "electronic_permittivity": 3.12, "refractive_index_at_589_nm": 1.8, "refractive_index_at_589_nm_by_polarisation": {"across c": 1.79, "along c": 1.8}, "birefringence_at_long_wavelengths": 0.012, "birefringence_at_589_nm": 0.011, "abbe_number": 34, "onset_of_direct_absorption_at_1_per_μm_eV": 4.55, "onset_above_band_gap_eV": 0.41, "onset_of_direct_absorption_at_10_per_μm_eV": 4.67, "direct_absorption_at_589_nm_per_μm": 0, "efficiency_of_an_ideal_solar_cell_0.5_μm_thick_by_direct_absorption_percent": 0.0}, "structure": {"cell": {"a": 18.241, "c": 7.383}, "sites": [["Ba", "9b", 0.0808, 0.517, 0], ["Ba", "9b", 0.1878, 0.7721, 0.8231], ["Bi", "3a", 0, 0, 0.0215], ["Bi", "3a", 0, 0, 0.432], ["Al", "9b", 0.0163, 0.2772, 0.9434], ["Al", "9b", 0.0719, 0.682, 0.2079], ["Al", "9b", 0.0798, 0.885, 0.7808], ["Al", "9b", 0.1918, 0.0792, 0.7097], ["O", "9b", 0.015, 0.7242, 0.3131], ["O", "9b", 0.0243, 0.1422, 0.6389], ["O", "9b", 0.0551, 0.3754, 0.837], ["O", "9b", 0.0615, 0.592, 0.3146], ["O", "9b", 0.0816, 0.5127, 0.6184], ["O", "9b", 0.089, 0.0041, 0.2302], ["O", "9b", 0.137, 0.3969, 0.5049], ["O", "9b", 0.1441, 0.1211, 0.8584], ["O", "9b", 0.181, 0.7594, 0.2011]], "relaxed_in": "r²SCAN", "starting_structure": "a guess, made by putting other elements into another crystal's structure, and relaxing or resizing it with learned potentials"}, "ground_state": {"method": "r²SCAN", "program": "dft", "energy_above_hull_meV_per_atom": 0, "magnetic_order": "none"}, "notes_on_the_results": {"notes": ["Every transition is moved up by 0.76 eV, which without the coupling would make the least direct gap 4.72 eV, as in HSE06. The coupling narrows r²SCAN's least direct gap by 0.57 eV, to 3.39 eV, which the shift makes 4.15 eV. It narrows r²SCAN's band gap by 0.58 eV, and the same change turns the 4.72 eV in HSE06 into 4.15 eV.", "Direct absorption that is under 1 per μm, but can still matter in a thick piece, begins at the least direct gap of 4.15 eV.", "Some polarisation reaches 1 per μm at 4.54 eV, and at 4.70 eV all of them do, a spread of 0.16 eV. By axis, it is first reached at 4.54 eV across c and 4.70 eV along c.", "Up to 11 eV, the mean ε₂, smoothed by 0.1 eV, has peaks of 1.4 at 5.1 eV, 1.6 at 6.4 eV, 2.4 at 7.8 eV and 3.0 at 10.2 eV.", "Without the coupling, by the same functional and shift, absorption would reach 1 per μm at 5.12 eV, which is 0.40 eV above its band gap of 4.72 eV; the spread between polarisations would be 0.42 eV; the index at 589 nm would be 1.79; the Abbe number would be 38.1; a film's efficiency would be 0.0%.", "The remaining notes are on the crystal's structure and ground state.", "The ground state's band edges weren't searched for again with spin–orbit coupling, so its gap with that may be too wide.", "Without spin–orbit coupling, a wide gap in r²SCAN of an oxide of Bi is typically within about 10% of the measured edge of absorption."]}, "run_times": {"this_property": ["HSE06 single point with band energies (47 atoms, 7 k-points, bands at 3 k-points): 65 s on 16 vCPUs (AMD EPYC).", "r²SCAN+SOC single point with band energies (47 atoms, 3×3×3 k-mesh, with a search for the band edges over many further k-points): 54 s on 16 vCPUs (AMD EPYC).", "r²SCAN+SOC single point with independent-particle optics (47 atoms, 54 k-points, 432-point k-mesh for the optics, 644 bands): 23 min on 16 vCPUs (AMD EPYC).", "r²SCAN single point with independent-particle optics, 2 runs (47 atoms, 322 bands): 61 s (28 k-points, k·p interpolation between the k-points) and 4.0 min (54 k-points, 432-point k-mesh for the optics) on 16 vCPUs (AMD EPYC).", "Together these used 8.0 vCPU-hours."]}}